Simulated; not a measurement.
{"formula": "ZrCo", "space_group": "Pm-3m", "property": "a calculation that gave no result", "of": "relaxed structure and ground state", "method": {"name": "OFR2", "program": "VASP 6.6.1", "in_general": "The crystal is relaxed with density functional theory in VASP, a plane-wave PAW code, using OFR2, a meta-GGA functional that takes the density's Laplacian in place of the orbitals' kinetic energy, with spin. DFT starts from a learned potential's guess (PET-MAD or PET-OMat) where that lies near the starting structure, and from the starting structure too where the guess goes far. A few collinear magnetic orders are tried wherever a moment survives, and the relaxation keeps the starting symmetry unless such an order lowers it. All this is at 0 K, for perfectly ordered crystals, without zero-point energy, spin–orbit coupling, a Hubbard U or long-range dispersion forces. VASP gives the energies, forces and stresses, and our own optimiser moves the atoms and the cell, with the stress corrected for the finite cutoff. In our tests 14 of 17 magnets with up to four atoms gave a result, for 4 to 38 core-hours each, and most larger ones hadn't after three hours on 16 CPUs. Its stress missed its energy's slope by enough to move the volumes of elemental H, Mn and Fe by 4 to 5%, and its forces on Zr were noisy by up to 0.08 eV/Å. Two elements that it doesn't take here converged in it to energies that seem too low by over 0.1 eV per atom, and a compound could do the same."}, "notes": ["Its times may leave out other runs that it had begun."], "structure": {"relaxed_in": null, "starting_structure": "a measured one from the Crystallography Open Database", "before_relaxation": {"space_group": "Pm-3m", "cell": {"a": 3.194}, "sites": [["Zr", "1a", 0, 0, 0], ["Co", "1b", 0.5, 0.5, 0.5]]}}, "notes_on_the_results": {"notes": ["The electrons did not reach self-consistency."]}, "run_times": {"this_calculation": ["The learned potential PET-OMat, first guess at the structure, which DFT may not use (2 atoms): 5 s on 4 vCPUs (AMD EPYC).", "VASP, OFR2 single point, 5 runs (light settings): from 11 min (2 atoms, 128 k-points, spin-polarised) to 40 min (4 atoms, 9×9×9 k-mesh, spin-polarised) on 4 vCPUs, summing to 1.7 h.", "The learned potential PET-OMat, finite-difference Hessian to precondition DFT's relaxation, 4 runs: from 6 s (2 atoms) to 13 s (4 atoms) on 4 vCPUs (AMD EPYC), summing to 38 s.", "VASP, OFR2 relaxation, with its SCF unconverged (2 atoms, 1,458 k-points, spin-polarised): 18 min on 4 vCPUs (AMD EPYC).", "VASP, OFR2 relaxation, with its SCF unconverged, 2 runs (2 atoms, 3,456 k-points, spin-polarised): 21 to 22 min each on 16 vCPUs (AMD EPYC).", "VASP, check of an input that wasn't run, unfinished, 3 runs: 1 to 3 s each on 4 vCPUs (Intel Xeon), summing to 7 s.", "VASP, check of an input that wasn't run, unfinished, 2 runs: 1 to 2 s each on 16 vCPUs (AMD EPYC).", "VASP, OFR2 relaxation (2 atoms, 1,458 k-points, spin-polarised, 3 steps): 27 min on 4 vCPUs (Intel Xeon).", "VASP, OFR2 relaxation, 2 runs (4 atoms, spin-polarised, 3 steps): 35 min (7×7×7 k-mesh) and 2.0 h (12×12×12 k-mesh) on 16 vCPUs (AMD EPYC).", "VASP, OFR2 single point, with its SCF unconverged, 4 runs (4 atoms, spin-polarised, light settings): from 45 min (686 k-points) to 63 min (864 k-points) on 4 vCPUs, summing to 3.6 h.", "VASP, OFR2 single point, with its SCF unconverged, 2 runs (8 atoms, 432 k-points, spin-polarised, light settings): 41 to 49 min each on 16 vCPUs (AMD EPYC).", "Together these used 101 vCPU-hours."]}}